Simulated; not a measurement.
{"formula": "Y4Se2S", "space_group": "R-3m", "property": "surface energy and work function", "of": {"face": "(1 0 -1 7)", "termination": "Y2Se, with S at 0.20 Å beneath it as cut"}, "method": {"name": "r²SCAN+rVV10 on a slab", "program": "dft", "known_error": "In our r²SCAN tests on four faces of Fe and Ni, work functions were 0.25 to 1.0 eV too low, and Fe's mean surface energy matched measurement; other magnets' are untested."}, "notes": ["The slab was started in the crystal's magnetic order, and no other was tried at the face.", "The surface stress is rough: in our test on one face of a metal, it went from 0.8 to 1.9 N/m with the mesh and the thickness.", "The cut breaks 6.7 Y–Se (2.87 to 2.91 Å), 3.3 Y–S (2.74 Å) and 1.7 Y–Y (3.58 Å) bonds per nm², for the two new faces together.", "The slab is bare and stoichiometric. A learned potential (PET-OMat) chose its cut and starting positions, from which r²SCAN+rVV10 relaxed it. A reconstruction may have been missed, and no other thickness was tried.", "The remaining notes are on the crystal's structure and ground state.", "r²SCAN+rVV10 can give a metal moments that are too large, or that the real one lacks, and can choose the wrong order."], "caution": "The crystal's structure or ground state is in some doubt; see the notes after the results.", "values": {"surface_energy_J_per_m2": 0.78, "work_function_eV": 2.9, "tensile_surface_stress_averaged_over_directions_N_per_m": 1.1, "outer_atoms_move_out_from_slab_middle_A": {"Y": -0.19, "Se": 0.23}}, "structure": {"cell": {"a": 3.899, "c": 39.4}, "sites": [["Y", "6c", 0, 0, 0.1314], ["Y", "6c", 0, 0, 0.2938], ["Se", "6c", 0, 0, 0.418], ["S", "3a", 0, 0, 0]], "relaxed_in": "r²SCAN+rVV10", "starting_structure": "a calculated one from the Alexandria database", "slab": {"atoms": 28, "thickness_A": 11.6, "surface_cell": {"a": 3.9, "b": 15.44, "gamma": 97.3}}}, "ground_state": {"method": "r²SCAN+rVV10", "program": "dft", "energy_above_hull_meV_per_atom": 7, "magnetic_order": "ferromagnetic", "kind_of_order_is_decided_in_this_method": false}, "notes_on_the_results": {"notes": ["The remaining notes are on the crystal's structure and ground state.", "The magnetic order is undecided, since the lowest states are too close to rank with confidence."]}, "run_times": {"this_property": ["The learned potential PET-OMat, first guess at the structure, which DFT may not use (7 atoms): 9 s on 4 vCPUs (Intel Xeon).", "The learned potential PET-OMat, screening and relaxations of candidate slabs, 3 runs (at most 96 atoms): from 16 s (1 face) to 2.3 min (15 faces) on 16 vCPUs, summing to 3.2 min.", "r²SCAN+rVV10 relaxation in a fixed cell, 5 runs (spin-polarised, cell with vacuum): from 42 s (7 atoms, 100 k-points, 5 steps) to 10 min (28 atoms, 30 k-points, 5 steps) on 16 vCPUs, summing to 29 min.", "r²SCAN+rVV10 single point, 8 runs (spin-polarised): from 12 s (7 atoms, 196 k-points, cell with vacuum) to 8.4 min (56 atoms, 35 k-points, cell with vacuum) on 16 vCPUs (AMD EPYC), summing to 21 min.", "Together these used 14 vCPU-hours.", "These runs were for 4 cuts of its faces together."]}}